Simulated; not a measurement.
{"formula": "BaPdSi", "space_group": "P2_13", "property": "Seebeck coefficient against doping and temperature", "of": {"carriers": "holes"}, "method": {"name": "Boltzmann equation at a constant relaxation time, on r²SCAN's bands with spin–orbit coupling", "program": "The DFT code and BoltzTraP2 26.3.1", "known_error": "In our tests on six undoped semimetals at 300 K, it had the wrong sign in four, and missed the measured coefficients by 9 to 177 μV/K. In later tests with the DFT code on ScAs and WSi₂, whose bands overlap by over 1 eV, it had the right signs, and missed their small coefficients by up to 7 μV/K. Our only test on a doped crystal whose bands overlap by over 0.1 eV in r²SCAN was Cu₃SbSe₄, which is really a semiconductor, and there it missed measured coefficients by up to 340 μV/K."}, "notes": ["BoltzTraP2 interpolated the bands from 579 k-points that symmetry leaves distinct, and misses further points near the edges by about 2 meV.", "Each mass is that of one parabolic band with as many holes and the same conductivity or Seebeck coefficient. Those are of the holes alone, and count the undoped crystal's own among them.", "While one sign of carrier conducts, the coefficient depends on how the relaxation time changes with energy, and not on its length. The second set of values has scattering in proportion to the density of states, which in doped crystals missed measurements by more, nearly always falling short, and sometimes had the wrong sign. Among undoped semimetals it had the measured sign in CoSi, NbP, NbAs, TaAs and ScAs, but on r²SCAN's bands not in Fe₂VAl.", "Doping only moves the Fermi level in the static crystal's bands, which is crude at 10²¹ per cm³. Phonon drag and polarons are left out, and whether the crystal can be so doped or so heated isn't calculated."], "caution": "Some of these results are doubtful; see the notes after them.", "values": {"net_doping_per_cm3": [1e+18, 1e+19, 1e+20, 1e+21], "seebeck_coefficient_microvolt_per_K": {"300 K": [8, 8, 8, 9], "600 K": [16, 16, 17, 19], "900 K": [24, 24, 25, 29]}, "seebeck_coefficient_with_scattering_by_density_of_states_microvolt_per_K": {"300 K": [-6, -6, -7, -12], "600 K": [-12, -12, -13, -20], "900 K": [-16, -16, -16, -23]}, "conductivity_over_relaxation_time_1e18_per_ohm_m_s": {"300 K": [100, 100, 100, 110], "600 K": [100, 100, 100, 110], "900 K": [100, 100, 100, 110]}, "undoped_seebeck_coefficient_microvolt_per_K": {"300 K": 8, "600 K": 16, "900 K": 24}, "undoped_seebeck_coefficient_with_scattering_by_density_of_states_microvolt_per_K": {"300 K": -6, "600 K": -12, "900 K": -16}, "undoped_conductivity_over_relaxation_time_1e18_per_ohm_m_s": {"300 K": 100, "600 K": 100, "900 K": 100}, "undoped_carriers_of_each_sign_per_cm3": {"300 K": 9.7e+20, "600 K": 1e+21, "900 K": 1.1e+21}, "fermi_level_below_the_valence_band_top_eV": {"300 K": [0.41, 0.42, 0.43, 0.52], "600 K": [0.41, 0.41, 0.42, 0.51], "900 K": [0.4, 0.4, 0.41, 0.49]}, "conductivity_mass_in_electron_masses": {"300 K": [0.44, 0.44, 0.45, 0.52], "600 K": [0.46, 0.46, 0.46, 0.54], "900 K": [0.49, 0.49, 0.5, 0.57]}, "seebeck_mass_in_electron_masses": {"300 K": [0.92, 0.92, 0.93, 1.0], "600 K": [0.97, 0.97, 0.98, 1.1], "900 K": [1.0, 1.0, 1.0, 1.1]}, "highest_power_factor_over_relaxation_time_1e10_W_per_m_K2_s": {"300 K": 0.83, "600 K": 4.1, "900 K": 9.2}, "doping_at_that_power_factor_per_cm3": {"300 K": 1e+21, "600 K": 1e+21, "900 K": 1e+21}, "seebeck_coefficient_at_that_power_factor_microvolt_per_K": {"300 K": 9, "600 K": 19, "900 K": 29}, "overlap_of_these_bands_eV": 0.68}, "structure": {"cell": {"a": 6.702}, "sites": [["Ba", "4a", 0.1132, 0.1132, 0.1132], ["Pd", "4a", 0.845, 0.845, 0.845], ["Si", "4a", 0.4047, 0.4047, 0.4047]], "relaxed_in": "r²SCAN", "starting_structure": "a calculated one from the Materials Project"}, "ground_state": {"method": "r²SCAN", "program": "dft", "energy_above_hull_meV_per_atom": 0, "magnetic_order": "none"}, "notes_on_the_results": {"notes": ["The undoped crystal's own electrons and holes change the coefficient by 10 μV/K or more up to 10²¹ per cm³ at 300 K, up to 10²¹ at 600 K and up to 10²¹ at 900 K, and the second set's often at heavier doping and lower temperature too. Those values hang on the overlap, and on giving electrons and holes the same relaxation time. HSE06 gives these bands no gap.", "The bands have an overlap of 0.68 eV, against an overlap of 0.66 eV without spin–orbit coupling. A narrow gap or an overlap can change much with the method, and these results with it.", "Within 0.3 eV of their top, the valence bands have maxima at R (one valley) and at R (one valley, shared by 2 bands, 0.10 eV lower). Valleys with a barrier of under 15 meV between them count as one.", "If the real crystal has a gap, even HSE06 may leave it too narrow or closed, since the structure was relaxed without one, which can move the bonds that set it.", "The undoped values hang on the overlap, and the coefficient above all on the assumption that electrons and holes have the same relaxation time. At 300, 600 and 900 K the two sets disagree even in its sign, so the bands alone don't settle it.", "The highest power factor is sought among the dopings of 10¹⁷ to 10²¹ per cm³ that give the coefficient the carriers' own sign, and leave the Fermi level within 0.5 eV of the overlap. At 300, 600 and 900 K it is still rising at one of those limits. At 300, 600 and 900 K its coefficient is under 100 μV/K in size, so the carriers' own conduction of heat would leave a poor thermoelectric.", "The remaining notes are on the crystal's structure and ground state.", "Learned potentials relaxed some other structures of this formula and put them higher, and DFT didn't calculate them, so one may still be lower."]}, "run_times": {"this_property": ["r²SCAN+SOC single point with band energies, 4 runs (12 atoms, 250 k-points): from 34 s (bands at 15 k-points) to 2.5 min (bands at 257 k-points) on 16 vCPUs (AMD EPYC), summing to 6.8 min.", "BoltzTraP2, band interpolation and Boltzmann transport (12 atoms, 24 bands, 579 irreducible k-points): 13 s on 4 vCPUs (AMD EPYC).", "BoltzTraP2, band interpolation and search for valleys (12 atoms, 24 bands, 579 irreducible k-points): 9 s on 4 vCPUs (AMD EPYC).", "Together these used 1.8 vCPU-hours."]}}